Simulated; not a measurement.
{"formula": "InGa2Te4", "space_group": "P-42m", "property": "Bader charges", "method": {"name": "r²SCAN+rVV10, with Bader's analysis of the density", "program": "our DFT code", "known_error": "In our tests on over 100 crystals, our DFT code's and VASP's mean charges of an element differed by 0.01 e in the median, and by about 0.3 e at most, in perchlorates, where our DFT code's match a calculation with all the electrons."}, "notes": ["A Bader charge is not an oxidation state: in a salt it's usually smaller, and in an alloy it also counts how the atoms share the space.", "Our own script averages the atoms' charges, and gives any maximum of the density on a bond between two like atoms of a non-metal or metalloid to those atoms.", "Electrons between the atoms, as in an electride, count as an atom's unless the density has a maximum there.", "The values leave out spin–orbit coupling."], "structure": {"cell": {"a": 6.316, "c": 5.765}, "sites": [["In", "1a", 0, 0, 0], ["Ga", "2f", 0.5, 0, 0.5], ["Te", "4n", 0.2747, 0.2747, 0.2402]], "relaxed_in": "r²SCAN+rVV10", "starting_structure": "a calculated one from the Alexandria database"}, "values": {"mean_charges_e": {"In": 0.78, "Ga": 0.58, "Te": -0.48}, "mean_basin_volumes_Å3": {"In": 24.7, "Ga": 20.0, "Te": 41.3}}, "ground_state": {"method": "r²SCAN+rVV10", "program": "our DFT code", "energy_above_hull_meV_per_atom": 104, "magnetic_order": "none"}, "run_times": {"this_property": ["Our DFT code, r²SCAN+rVV10 single point with Bader charges (7 atoms, 384 k-points): 60 s on 4 vCPUs (Intel Xeon)."]}}